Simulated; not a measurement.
{"formula": "Fe2Pd8Zn", "space_group": "C2/m", "property": "relaxed structure and formation energy", "method": {"name": "r²SCAN", "program": "dft", "known_error": "On magnetic metals in our tests, it missed measured formation enthalpies by 0.08 eV per atom and volumes by 2% on average. Its competing phases and elements may have used any of our builds. Put on one zero, their energies agreed within 0.13 meV per atom in nine of ten, but about one magnetic run in fifty ended in another state."}, "notes": ["A learned potential took the relaxation's first steps, and DFT finished it. No distortion of lower symmetry was looked for, except any that an order of spins or orbitals brings, so the crystal may be unstable against one.", "The hull is built from a list of measured and predicted phases of these elements, in the same method. Most of those were relaxed by a learned potential and then loosely by DFT, which in a few left the potential's cell as it was.", "In our tests the cohesive energies of 22 transition metals missed by 0.4 eV per atom on average, and a compound carries its elements' errors in proportion.", "The states at the Fermi level are averaged over about 0.1 eV.", "A label such as Pd1 counts that element's sites, in the structure's order.", "The formation energy is relative to ferromagnetic bcc Fe, fcc Pd (ferromagnetic in r²SCAN, unlike the real metal; the moments lower that metal by about 10 meV per Pd atom) and hcp Zn.", "Our list of phases has no other structure of this formula, so none was compared.", "r²SCAN puts the magnetic metals Cr, Fe and Co too low in energy beside many of their compounds, so one that has been made can seem unstable, most of all where that element is among its competing phases. In our tests, the formation energies of CoSb, Co₂P, Zr₂Co, HfCo₂, FeGe, FeSi and Cr₃Si lay about 0.1 to 0.2 eV per atom above measured ones, but those of Pt's alloys with Cr or Fe (CrPt₃, FePt, FePt₃ and Fe₃Pt) lay about as far below.", "r²SCAN can give a metal moments that are too large, or that the real one lacks, and can choose the wrong order."], "values": {"formation_energy_eV_per_atom": -0.222, "energy_above_hull_meV_per_atom": 24, "cohesive_energy_eV_per_atom": 4.19, "band_gap_eV": 0.0, "states_at_fermi_level_per_eV_per_atom": 0.51, "unenhanced_sommerfeld_coefficient_mJ_per_K2_per_mol_of_atoms": 1.21, "density_g_per_cm3": 10.75, "volume_Å3_per_atom": 14.44, "magnetic_order": "ferromagnetic", "kind_of_order_is_decided_in_this_method": true, "net_moment_μB_per_formula_unit": 8.57, "dimensions_of_bonding": 3, "is_polar": false, "nearest_neighbours_Å": {"Fe–Pd": 2.58, "Pd–Zn": 2.62}, "neighbours": {"Fe": "10 Pd at 2.58 to 2.74 Å and 2 Fe at 2.94 Å [cuboctahedron]", "Pd1": "3 Fe (2 at 2.65 and 1 at 2.71 Å), 8 Pd at 2.71 to 2.89 Å and 1 Zn at 2.77 Å [cuboctahedron]", "Pd2": "3 Fe (1 at 2.58 and 2 at 2.74 Å), 1 Zn at 2.62 Å and 8 Pd at 2.70 to 2.76 Å [cuboctahedron]", "Pd3": "3 Fe (1 at 2.63 and 2 at 2.65 Å), 7 Pd at 2.70 to 2.83 Å and 2 Zn at 2.86 Å [cuboctahedron]", "Pd4": "1 Fe at 2.64 Å, 2 Zn at 2.72 Å and 9 Pd at 2.73 to 2.83 Å [cuboctahedron]", "Zn": "12 Pd at 2.62 to 2.86 Å [cuboctahedron]"}, "shortest_distances_of_other_pairs_Å": {"Fe–Zn": 3.81, "Zn–Zn": 3.96}, "lowest_mixture_of_other_formulas": [{"formula": "Fe2Pd7", "space_group": "Fmmm", "share_of_atoms": 0.545, "formation_energy_eV_per_atom": -0.157, "structure_is_by_analogy": true}, {"formula": "Pd2Zn", "space_group": "Pnma", "share_of_atoms": 0.273, "formation_energy_eV_per_atom": -0.48, "structure_is_from": "the Materials Project"}, {"formula": "FePd2", "space_group": "I4/mmm", "share_of_atoms": 0.182, "formation_energy_eV_per_atom": -0.161, "structure_is_from": "Alexandria"}], "energy_above_that_mixture_meV_per_atom": 24}, "structure": {"cell": {"a": 13.698, "b": 3.959, "c": 6.089, "beta": 105.86}, "sites": [["Fe", "4i", 0.2772, 0, 0.3484], ["Pd", "4i", 0.0995, 0, 0.462], ["Pd", "4i", 0.1787, 0, 0.9207], ["Pd", "4i", 0.3528, 0, 0.795], ["Pd", "4i", 0.4568, 0, 0.2663], ["Zn", "2a", 0, 0, 0]], "relaxed_in": "r²SCAN", "before_relaxation": {"source": "a calculated one from the Alexandria database", "space_group": "C2/m", "cell": {"a": 13.889, "b": 3.959, "c": 6.145, "beta": 105.54}, "sites": [["Fe", "4i", 0.276, 0, 0.351], ["Pd", "4i", 0.099, 0, 0.4618], ["Pd", "4i", 0.1797, 0, 0.9176], ["Pd", "4i", 0.3541, 0, 0.798], ["Pd", "4i", 0.4563, 0, 0.2669], ["Zn", "2a", 0, 0, 0]]}}, "run_times": {"relaxation_and_ground_state": ["The learned potential PET-OMat, first guess at the structure, which DFT may not use (11 atoms): 7 s on 4 vCPUs (AMD EPYC).", "r²SCAN single point, 2 runs (11 atoms): 12 s (225 k-points, light settings) and 15 s (72 k-points, spin-polarised) on 4 vCPUs (AMD EPYC).", "r²SCAN single point, 20 runs (spin-polarised): from 8 s (11 atoms, 240 k-points, light settings) to 44 s (22 atoms, 294 k-points) on 16 vCPUs, summing to 6.3 min.", "r²SCAN relaxation, 2 runs (spin-polarised): 21 s (11 atoms, 240 k-points, 5 steps) and 44 s (22 atoms, 294 k-points, 4 steps) on 16 vCPUs (AMD EPYC).", "r²SCAN single point with band energies (11 atoms, 588 k-points, bands at 404 k-points, spin-polarised): 47 s on 16 vCPUs (AMD EPYC).", "Together these used 2.2 vCPU-hours."]}}